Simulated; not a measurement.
{"formula": "MgCdTe2", "space_group": "Amm2", "property": "Pockels effect", "method": {"name": "r²SCAN perturbation theory for χ⁽²⁾, the Raman tensors and the Born charges, and r²SCAN+rVV10 finite displacements for the vibrations at Γ, in a clamped cell at 0 K and at low optical frequency", "program": "The DFT code, with our own scripts for combining those by Veithen, Gonze and Ghosez's formula", "known_error": "In our tests on ten bulk crystals with gaps over 1.5 eV in r²SCAN, a main entry was typically 16% from the measured one and 0.6 to 1.3 times it, but three or four times off against films of AlN and GaN, and other entries were rougher."}, "notes": ["r is in Voigt's notation, with x, y and z along a, b and c. Symmetry gives the entries that aren't listed, and all change sign in the inverted crystal.", "Each largest value is over all polarisations of the light and directions of the field. The field's sense, which isn't given, is the one that makes r positive, and its parts' signs follow that.", "A field E changes the refractive index n by −n³rE/2.", "The values leave out spin–orbit coupling.", "The remaining notes are on the crystal's structure and ground state.", "The gap in r²SCAN+rVV10 is typically 20 to 30% too narrow, by our tests.", "With spin–orbit coupling a gap in r²SCAN+rVV10 is usually too narrow, so it needn't be nearer the real one than the gap without."], "caution": "The crystal's structure or ground state is in some doubt; see the notes after the results.", "values": {"largest_r_pm_per_V": 3.91, "largest_n3r_pm_per_V": 54.7, "largest_n3r_over_the_permittivity_along_the_field_pm_per_V": 6.55, "of_the_largest_r": {"light_polarised": "at θ = 49° from z and φ = 90° from x", "field": "at θ = 63° from z and φ = 90° from x", "electrons_part_pm_per_V": 2.68, "ions_part_pm_per_V": 1.23, "clamped_permittivity_along_the_field": 8.56, "vibrations_that_give_most": [{"frequency_cm-1": 54, "part_pm_per_V": 1.57, "kinetic_energy": "69% on Te and 26% on Cd"}, {"frequency_cm-1": 110, "part_pm_per_V": -0.45, "kinetic_energy": "86% on Te"}]}, "of_the_largest_n3r_over_the_permittivity": {"light_polarised": "at θ = 55° from z and φ = 90° from x", "field": "at θ = 48° from z and φ = 90° from x", "refractive_index": 2.414, "r_pm_per_V": 3.78, "electrons_part_pm_per_V": 2.67, "ions_part_pm_per_V": 1.12, "clamped_permittivity_along_the_field": 8.14, "vibrations_that_give_most": [{"frequency_cm-1": 54, "part_pm_per_V": 1.25, "kinetic_energy": "69% on Te and 26% on Cd"}, {"frequency_cm-1": 110, "part_pm_per_V": -0.35, "kinetic_energy": "86% on Te"}]}, "r_pm_per_V": {"r42": 3.53, "r51": -2.96, "r23": 2.67, "r13": -2.15, "r33": 0.52}, "electrons_parts_pm_per_V": {"r42": 2.33, "r51": -2.17, "r23": 2.18, "r13": -1.93, "r33": 0.28}, "ions_parts_pm_per_V": {"r42": 1.2, "r51": -0.79, "r23": 0.49, "r13": -0.21, "r33": 0.24}, "refractive_indices_for_light_polarised": {"along a": 2.502, "along b": 2.442, "along c": 2.362}}, "structure": {"cell": {"a": 4.646, "b": 9.172, "c": 12.755}, "sites": [["Mg", "2a", 0, 0, 0], ["Mg", "2a", 0, 0, 0.2619], ["Cd", "4e", 0.5, 0.246, 0.5106], ["Te", "2b", 0.5, 0, 0.3804], ["Te", "2b", 0.5, 0, 0.8739], ["Te", "4d", 0, 0.2512, 0.1382]], "relaxed_in": "r²SCAN+rVV10", "starting_structure": "a calculated one from the Alexandria database"}, "ground_state": {"method": "r²SCAN+rVV10", "program": "dft", "energy_above_hull_meV_per_atom": 71, "magnetic_order": "none"}, "notes_on_the_results": {"notes": ["The electrons' response keeps r²SCAN's own gap, which is about 1.9 eV on its k-mesh, though a mesh can miss the band edges. The cell is clamped, as above its acoustic resonances, so the part that a piezoelectric strain adds is left out.", "The product n³r is largest for about the same light and field as r.", "The remaining notes are on the crystal's structure and ground state.", "Another structure of this formula, one from the Materials Project in space group R3m, lies 68 meV per atom below the crystal."]}, "run_times": {"this_property": ["r²SCAN DFPT Raman tensors and χ⁽²⁾ with their ground state (8 atoms, 45 k-points, 324-point k-mesh for the density and further k-points of its own for the field's response): 5.3 min on 16 vCPUs (AMD EPYC).", "r²SCAN+rVV10 finite-difference Γ-point phonons with their ground state (8 atoms, 54 k-points): 60 s on 16 vCPUs (AMD EPYC).", "r²SCAN DFPT permittivity and Born charges with their ground state (8 atoms, 54 k-points, further k-points of its own for the field's response): 40 s on 16 vCPUs (AMD EPYC).", "Together these used 1.8 vCPU-hours."]}}